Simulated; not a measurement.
{"formula": "Rb2Ni3S4", "space_group": "Fmmm", "property": "orbital make-up of the electronic states", "method": {"name": "r²SCAN, with Löwdin's projections of the states", "program": "our DFT code", "known_error": "In our tests on 61 crystals, our DFT code and VASP agreed within 0.05 eV on a centre and 1 point on a share nine times in ten, but another choice of orbitals often changes a share by 10 to 60% of itself, and typically moves a centre by 0.1 eV, or by 0.3 for an early metal's d and 0.7 for a metal's p."}, "notes": ["Our DFT code projects the states on free atoms' orbitals, made orthogonal by Löwdin's method, and our own script averages over energy, so counts and shares are approximate.", "A shell's centre is the mean energy of the middle 80% of its filled states, over all its element's atoms, and its marks are the means around their 10% and 90% points. Its count includes its share of the bonds, so a formally empty shell has one too.", "Energies are from the valence-band top, and states are counted down to −12 eV, or −17 for Rb 4p and S 3p. A shell may have gaps between its marks, so its centre is a mean and needn't be a level. Weight in a distant band can pull a mark far out, and the centre too.", "The shares of the highest filled and the lowest empty state are means over any states that are degenerate with them. Those within 0.3 eV can differ, since a flatter band nearby can outweigh that state.", "The rest of the states lies in shells that aren't named, such as most elements' outer s, or in no orbital, as between the atoms. Most metals' empty p shells aren't projected on, so their neighbours' counts and shares take in part of that weight.", "These states are calculated without spin–orbit coupling, which would split Rb 4p."], "structure": {"cell": {"a": 5.865, "b": 9.934, "c": 13.804}, "sites": [["Rb", "8i", 0, 0, 0.3383], ["Ni", "4a", 0, 0, 0], ["Ni", "8e", 0.25, 0.25, 0], ["S", "16m", 0, 0.1677, 0.1037]], "relaxed_in": "r²SCAN", "starting_structure": "a calculated one from the Materials Project"}, "values": {"filled_shells": {"Rb 4p": {"electrons_per_atom": 6.0, "centre_eV": -11.56, "lower_mark_eV": -11.8, "upper_mark_eV": -11.4}, "Ni 3d": {"electrons_per_atom": 8.7, "centre_eV": -1.54, "lower_mark_eV": -4.1, "upper_mark_eV": -0.3}, "S 3p": {"electrons_per_atom": 4.8, "centre_eV": -3.69, "lower_mark_eV": -5.6, "upper_mark_eV": -1.1}}, "shares_within_0.3_eV_of_the_valence_band_top_percent": {"Ni 3d": 73, "S 3p": 24, "the rest": 3}, "shares_within_0.3_eV_of_the_conduction_band_bottom_percent": {"Ni 3d": 47, "S 3p": 41, "the rest": 13}, "shares_of_the_highest_filled_state_percent": {"Ni 3d": 50, "S 3p": 50, "the rest": 1}, "shares_of_the_lowest_empty_state_percent": {"Ni 3d": 47, "S 3p": 35, "the rest": 18}}, "ground_state": {"method": "r²SCAN", "program": "our DFT code", "energy_above_hull_meV_per_atom": 0, "magnetic_order": "none"}, "notes_on_the_results": {"notes": ["The highest energy at which Rb 4p holds most of the states is −11.26 eV, and the next band begins 5.05 eV above that.", "The remaining notes are on the crystal's structure and ground state.", "At its size, the gap in r²SCAN is typically 20 to 40% too narrow, by our tests, and can be under half the real one."]}, "run_times": {"this_property": ["Our DFT code, r²SCAN single point with density of states (9 atoms, 6×6×6 k-mesh, 12×12×12 k-mesh for the density of states): 20 s on 16 vCPUs (AMD EPYC)."]}}